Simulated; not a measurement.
{"property": "formation energy and charge levels of a defect in a 2D semiconductor or insulator", "host": "monolayer InSe (GaSe type)", "formula": "InSe", "defect": "Au on a site of Se", "symbol": "Au_Se", "series": ["Atoms on a site of Se, in monolayer InSe, with what is put in changing", "Monolayers with Au on the site of an anion, with the host changing"], "method": "Plane-wave PAW DFT in our DFT code, on a free-standing monolayer that repeats only in its plane, with no symmetry and no vibrations. r²SCAN+rVV10 made 65 rough relaxations in a cell of 36 sites at one k-point, from different sites, remade bonds, random moves and net spins, and from the lowest neutral shapes among 120 relaxations in the learned potential PET-MAD and in another. r²SCAN+rVV10 relaxed the lowest few at each charge in the main cell of 144 sites at Γ, and HSE06, which has no dispersion here, relaxed the lowest few of those, and each charge's shape at the next. r²SCAN+rVV10 also tried HSE06's lowest. rev-vdW-DF2 relaxed only r²SCAN+rVV10's lowest, or failing that HSE06's. Each of these three functionals has its own lattice, which is held. Forces were brought under 0.025 eV/Å. The charges from −2 to +2 were tried. The screened hybrid is a single point on HSE06's structure. It is r²SCAN with a share of exact exchange that follows the sheet's calculated screening, from 14% at short range to 100% at long range. Spin–orbit coupling is only in the values that name it, which are single points with any moment along the normal. Each listed charge's lowest state in the main cell was tested by our DFT code's search for lower electronic states. A charged cell is corrected to a lone defect by our own form of the dielectric-slab correction (after Komsa and others, Phys. Rev. X 4, 031044), with r²SCAN+rVV10's static polarisabilities and the far atoms' potentials.", "lab_check_and_known_error": "This kind missed its lab check for levels, sites and ionisation energies, and passed it for the type of doping. The levels were measured by tunnelling in Mo and W dichalcogenides on substrates, while these sheets are free, and are themselves uncertain by 0.1 to 0.35 eV. With spin–orbit shifts added, HSE06's one-electron levels missed 21 measured depths by 0.30 eV on average (14% of the gap, against a mark of 10%), mostly by being shallower, and ordered 87% of clearly different pairs rightly. Its charge transition levels missed 12 by 0.29 eV (15%), the screened hybrid's by 0.27 (14%), and both ordered only 55% rightly. HSE06 had the measured type of doping in 24 of 26 cases, and the site, shape or spin in 10 of 14, some of them measured on thicker crystals, and two hosts' ionisation energies missed by 3% on average. Before doubtful measurements were set aside those were 25 of 29, 10 of 15 and, for three hosts, 6%. No formation energy was checked against a measurement. In r²SCAN+rVV10, and mostly in Mo and W dichalcogenides, a cell about twice as large moved formation energies and levels by 0.02 eV on average (under 1% of the mean energy or gap), though a shallow carrier's can move by 0.2. In that functional VASP repeated 49 formation energies to 0.02 eV on average (0.7% of their mean size), and 99 levels to under 0.01 eV (0.3% of the gap). In 59 cases from across this kind, a search with three times the starts found an HSE06 state that was over 0.1 eV lower (4% of a typical gap) at 10 of 195 charges, by up to 0.85 eV, though at none in a Mo or W dichalcogenide.", "definitions": "A defect counts as named while its guests stay near their sites and no other atom leaves its own by most of a bond. Other defects of the same atoms, such as swaps, weren't searched in full. Charge transition levels are thermodynamic, between the lowest shapes and spins found at each charge, and include the weakly screened energy of charging a sheet in vacuum. Of the band gaps, only the screened hybrid's and G₀W₀'s have that energy too, so a level just beyond another method's edge (a negative depth) can be inside a free sheet's gap. The screened hybrid's depths can be a few tenths of an eV too large, as its gap is mostly wider than G₀W₀'s and lacks spin–orbit coupling. A substrate or a dielectric would narrow the gap, and make donors and acceptors shallower. A carrier spreads over the cell if its mean weight on the outer half of the atoms is over 60% of that on all. A charge that is only such a carrier isn't counted, and a method that doesn't hold a charge has no value for its levels. A defect that is positive at mid-gap acts as a donor, and one that is negative as an acceptor, while a neutral one may still be a deep trap. There two charges are given where a level lies within 0.1 eV, and a neutral defect's spread carrier counts as given up. The screening length is 2π times the in-plane polarisability. One-electron levels are Kohn–Sham eigenvalues above that method's valence band, aligned by the far atoms with no charge correction. They're among the ten bands on either side of the last filled one, less those that spread over the cell. Without spin or spin–orbit coupling each holds two electrons. HSE06's solid reservoirs have r²SCAN+rVV10's cells, which are scaled to its own minimum unless they hold layers, chains or molecules. In a limit that is rich in one of the host's elements, the monolayer sets the other's, and no further compound is considered. A method in which the monolayer is unstable against its elements has no such limits. Heights count from the bent sheet, and nearest atoms are in Å from the defect's middle, with z along the normal. Moments are Hirshfeld's. A small v is a vacancy.", "notes": ["At the charge +2, r²SCAN+rVV10 didn't hold a further hole at the defect.", "At the charge -2, r²SCAN+rVV10 didn't hold a further electron at the defect."], "host_values": {"lattice_constants_Å": {"HSE06": [4.039], "r²SCAN+rVV10": [4.007], "rev-vdW-DF2": [4.049]}, "bonds_in_HSE06_Å": {"In–Se": [2.65], "In–In": [2.8]}, "band_gap_eV": {"HSE06": 2.27, "screened hybrid": 3.18, "r²SCAN+rVV10": 2.07, "rev-vdW-DF2": 1.46, "r²SCAN+rVV10 with spin–orbit coupling": 2.05, "G₀W₀ from r²SCAN, on HSE06's structure": 3.02}, "valence_band_from_the_vacuum_eV": {"HSE06": -6.43, "screened hybrid": -6.95, "r²SCAN+rVV10": -6.27, "rev-vdW-DF2": -6.16, "r²SCAN+rVV10 with spin–orbit coupling": -6.24}, "static_screening_length_in_r²SCAN+rVV10_Å": 40.1, "carriers_trapped_by_the_perfect_sheet": {"about": "In the same cells and methods, the sheet with no defect was searched for a pair of holes or of electrons that traps itself, from joined atoms and broken bonds, and in HSE06 for a single carrier, from a few distortions. A positive depth means that they are lower trapped than in the band, and a negative one that the state is metastable. No barrier to trapping was calculated, and none of this was checked against a measurement.", "states": [{"carriers": "a hole", "structure_in_HSE06": "No bond is made or broken. The largest moment is 0.09 μB, on Se.", "transition": "(+1/0)", "above_the_valence_band_eV": {"HSE06": -0.24, "screened hybrid": 0.2}}, {"carriers": "two holes", "structure_in_HSE06": "One In lies 1.09 Å outwards from a site of In, with 3 Se at 2.52 Å. One In lies 1.09 Å outwards from a site of In, with 3 Se at 2.52 Å. Those two sites are 2.80 Å apart, one above the other.", "transition": "(+2/0)", "above_the_valence_band_eV": {"HSE06": -0.41, "screened hybrid": -0.05, "r²SCAN+rVV10": -0.74}}]}, "formation_energy_eV_per_formula_unit": {"HSE06": -1.29, "r²SCAN+rVV10": -1.2, "rev-vdW-DF2": -0.89}}, "formation_energy_when_neutral_eV": {"from fcc Au and solid Se (P3_121)": {"HSE06": 2.89, "r²SCAN+rVV10": 3.02, "rev-vdW-DF2": 2.51}, "on the two limits": "They are lower bounds, since a guest's own compounds with the host's elements may form first, which can raise them by several eV.", "In-rich, with Au from fcc Au": {"HSE06": 1.6, "r²SCAN+rVV10": 1.82, "rev-vdW-DF2": 1.62}, "Se-rich, with Au from fcc Au": {"HSE06": 2.89, "r²SCAN+rVV10": 3.02, "rev-vdW-DF2": 2.51}}, "charge_with_the_Fermi_level_at_mid_gap": {"HSE06": "+1", "screened hybrid": "+1", "r²SCAN+rVV10": "+1", "rev-vdW-DF2": "+1"}, "charges_stable_within_the_gap": {"HSE06": [1, 0, -1], "screened hybrid": [1, 0, -1]}, "charge_transition_levels": [{"transition": "(+1/0)", "caution": "Some of these results are doubtful; see the notes after them.", "from_the_vacuum_eV": {"HSE06": -5.04, "screened hybrid": -5.13, "r²SCAN+rVV10": -5.03, "rev-vdW-DF2": -5.11, "r²SCAN+rVV10 with spin–orbit coupling": -5.08}, "above_the_valence_band_eV": {"HSE06": 1.39, "screened hybrid": 1.81, "r²SCAN+rVV10": 1.24, "rev-vdW-DF2": 1.05, "r²SCAN+rVV10 with spin–orbit coupling": 1.16}, "below_the_conduction_band_eV": {"HSE06": 0.87, "screened hybrid": 1.37, "r²SCAN+rVV10": 0.83, "rev-vdW-DF2": 0.41, "r²SCAN+rVV10 with spin–orbit coupling": 0.89}, "notes_on_the_results": {"caution": ["At the charge +1 the same atoms were 0.2 eV lower as another defect, in r²SCAN+rVV10's rough search, which isn't counted."]}}, {"transition": "(0/-1)", "from_the_vacuum_eV": {"HSE06": -4.32, "screened hybrid": -4.37, "r²SCAN+rVV10": -4.3, "rev-vdW-DF2": -4.46, "r²SCAN+rVV10 with spin–orbit coupling": -4.32}, "above_the_valence_band_eV": {"HSE06": 2.11, "screened hybrid": 2.58, "r²SCAN+rVV10": 1.96, "rev-vdW-DF2": 1.7, "r²SCAN+rVV10 with spin–orbit coupling": 1.92}, "below_the_conduction_band_eV": {"HSE06": 0.16, "screened hybrid": 0.6, "r²SCAN+rVV10": 0.11, "rev-vdW-DF2": -0.23, "r²SCAN+rVV10 with spin–orbit coupling": 0.13}}], "agreement_of_the_methods": "HSE06, r²SCAN+rVV10 and rev-vdW-DF2 agree on the sign of the formation energy from the elements, and span 0.51 eV, or 17% of the largest. HSE06, screened hybrid, r²SCAN+rVV10 and rev-vdW-DF2 agree on its charge at mid-gap. From the vacuum, the 4 functionals' (+1/0) levels span 0.10 eV, or 4% of HSE06's gap. From the vacuum, the 4 functionals' (0/-1) levels span 0.16 eV, or 7% of HSE06's gap.", "states": [{"charge": 1, "method": "HSE06", "net_spin_μB": 0, "structure": "One Au lies on a site of Se, with 3 In at 2.77 Å.", "Bader_charges_e": ["Au -0.43"], "one_electron_levels_in_the_gap_eV": {"HSE06": ["2.01 (×2): empty, 49% on In, 31% on Se, 21% on Au"], "r²SCAN+rVV10 with spin–orbit coupling": ["1.54 (×2): empty", "1.78 (×2): empty"]}, "charge_correction_eV": 0.69, "nearest_atoms": ["Au 0.00 0.00 2.52", "In 0.00 -2.45 1.23", "In -2.12 1.22 1.23", "In 2.12 1.23 1.23", "Se 3.99 0.00 2.61", "Se 2.00 3.45 2.61", "Se -3.99 0.00 2.61", "Se -1.99 -3.46 2.61", "Se -2.00 3.45 2.61", "Se 1.99 -3.46 2.61"]}, {"charge": 0, "method": "HSE06", "net_spin_μB": 1, "structure": "One Au lies 0.09 Å inwards and 0.09 Å sideways from a site of Se, with 3 In at 2.67 and 2.69 (×2) Å.", "largest_moments_μB": ["Au 0.22", "In 0.18", "In 0.08", "In 0.08"], "Bader_charges_e": ["Au -0.55"], "one_electron_levels_in_the_gap_eV": {"HSE06": ["1.39: up, filled, 48% on In, 30% on Se, 22% on Au", "0.01 (×2): down, filled, 64% on Se, 34% on In", "2.11: down, empty, 50% on In, 30% on Se, 20% on Au"], "r²SCAN+rVV10 with spin–orbit coupling": ["0.00: filled", "1.30: filled", "1.73: empty", "1.99: empty"]}, "nearest_atoms": ["Au 0.00 0.00 2.57", "In 2.11 1.22 1.49", "In -2.21 0.96 1.37", "In -0.28 -2.39 1.37", "Se -2.05 3.32 2.63", "Se 1.85 -3.43 2.63", "Se 4.10 -0.02 2.71"], "next_states_found": [{"higher_by_eV": {"HSE06": 0.16}, "net_spin_μB": 1, "structure": "One Au lies 2.05 Å inwards and 0.47 Å sideways from a site of Se, with 6 In at 2.68 (×2), 2.74, 2.80 and 3.33 (×2) Å."}]}, {"charge": -1, "method": "HSE06", "net_spin_μB": 0, "structure": "One Au lies 0.12 Å inwards and 0.18 Å sideways from a site of Se, with 3 In at 2.57 and 2.65 (×2) Å. Around a taken site of Se, In–In has closed from 4.04 to 3.43 Å.", "Bader_charges_e": ["Au -0.62"], "one_electron_levels_in_the_gap_eV": {"HSE06": ["0.11: up, filled, 66% on Se, 34% on In", "0.17: up, filled, 58% on Se, 36% on In, 6% on Au", "1.47: up, filled, 49% on In, 31% on Se, 20% on Au", "0.11: down, filled, 66% on Se, 34% on In", "0.17: down, filled, 58% on Se, 36% on In, 6% on Au", "1.47: down, filled, 49% on In, 31% on Se, 20% on Au"], "r²SCAN+rVV10 with spin–orbit coupling": ["0.11 (×2): filled", "0.16 (×2): filled", "1.43 (×2): filled"]}, "charge_correction_eV": 0.67, "nearest_atoms": ["Au 0.00 0.00 2.63", "In 1.71 1.65 1.47", "In -1.71 1.65 1.47", "In -0.01 -2.43 1.77", "Se 3.80 0.24 2.65", "Se -3.80 0.24 2.65"], "next_states_found": [{"higher_by_eV": {"HSE06": 0.22}, "net_spin_μB": 2, "structure": "One Au lies 0.13 Å inwards from a site of Se, with 3 In at 2.63 Å."}]}], "lowest_neutral_shapes_of_the_search": [{"method": "r²SCAN+rVV10, roughly, in the small cell", "above_the_lowest_eV": 0.0, "net_spin_μB": 1, "structure": "One Au lies 0.09 Å inwards from a site of Se, with 3 In at 2.66 Å."}, {"method": "r²SCAN+rVV10, roughly, in the small cell", "above_the_lowest_eV": 0.08, "net_spin_μB": 1, "structure": "One Au lies 2.03 Å inwards and 0.53 Å sideways from a site of Se, with 4 In at 2.67 (×2), 2.72 and 2.78 Å."}, {"method": "r²SCAN+rVV10, roughly, in the small cell", "above_the_lowest_eV": 0.12, "net_spin_μB": 1, "structure": "One Au lies 1.99 Å inwards and 0.08 Å sideways from a site of Se, with 5 In at 2.61 (×2), 2.64, 3.08 and 3.13 Å."}], "run_times": ["r²SCAN+rVV10 single point in our DFT code (36 atoms): 12 s on 4 vCPUs (AMD EPYC).", "r²SCAN+rVV10 rough relaxations of the search, up to eight in turn, in our DFT code, 16 runs (36 atoms): 67 to 3,842 s each on 4 vCPUs (AMD EPYC, Intel Xeon).", "relaxations with a learned potential, and not DFT (36 atoms): 7 s on one shared H100.", "relaxations with the learned potential PET-MAD, and not DFT (36 atoms): 58 s on 16 vCPUs (Intel Xeon).", "r²SCAN+rVV10 single point in our DFT code, 5 runs (144 atoms): 79 to 277 s each on 16 vCPUs (AMD EPYC, Intel Xeon).", "r²SCAN+rVV10 relaxation in our DFT code, 8 runs (144 atoms): 174 to 1,603 s each on 16 vCPUs (AMD EPYC, Intel Xeon, Intel Xeon 6975P-C, Intel Xeon Platinum 8488C).", "HSE06 single point in our DFT code (144 atoms): 15 s on one H200.", "HSE06 relaxation in our DFT code, 5 runs (144 atoms): 460 to 1,757 s each on 16 vCPUs (AMD EPYC 9755, Intel Xeon, Intel Xeon 6975P-C).", "HSE06 relaxation in our DFT code, 5 runs (144 atoms): 17 to 62 s each on one H100.", "HSE06 search for a lower electronic state in our DFT code, 3 runs (144 atoms): 51 to 63 s each on one H100.", "r²SCAN+rVV10 search for a lower electronic state in our DFT code, 3 runs (144 atoms): 518 to 1,218 s each on 16 vCPUs (Intel Xeon).", "screened hybrid single point in our DFT code (144 atoms): 53 s on one H200.", "screened hybrid single point with a search for a lower electronic state in our DFT code, 3 runs (144 atoms): 83 to 186 s each on one H100.", "rev-vdW-DF2 single point in our DFT code (144 atoms): 48 s on 16 vCPUs (AMD EPYC).", "rev-vdW-DF2 relaxation with a search for a lower electronic state in our DFT code, 3 runs (144 atoms): 111 to 989 s each on 16 vCPUs (AMD EPYC, Intel Xeon).", "r²SCAN+rVV10 spin–orbit single point in our DFT code (144 atoms): 18 s on one H200.", "r²SCAN+rVV10 spin–orbit single point with a search for a lower electronic state in our DFT code, 3 runs (144 atoms): 30 to 65 s each on one H100.", "r²SCAN+rVV10 search for a lower electronic state in our DFT code, in which at least one calculation stopped for want of memory (144 atoms): 259 s on 16 vCPUs (AMD EPYC).", "r²SCAN+rVV10 search for a lower electronic state in our DFT code (144 atoms): 21 s on one H100."]}